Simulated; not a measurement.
{"formula": "SiSeS", "space_group": "C2/m", "property": "point defect", "of": {"defect": "Al on Si's site"}, "method": {"name": "HSE06 supercell at one k-point, with the atoms held where r²SCAN+rVV10 left them after a search in PBEsol, and corrected for its size", "program": "VASP 6.6.1, with our DFT code for the band gap and the permittivities, and pydefect 0.10.1 for the correction", "known_error": "Only two deep acceptors' levels were checked, which were 0.06 and 0.13 eV deeper than measured; it binds localised holes less deeply than our study in r²SCAN, by up to 2 eV in the widest gaps."}, "notes": ["Charges from +1 to −1 were calculated, in a supercell of 48 atoms whose images lie 11.4 Å apart. There, at one mean-value k-point, away from Γ, VASP relaxed eight defect structures with PBEsol, and then, with r²SCAN+rVV10, the best at each charge that the defect held. A relaxation stops, often at its first step in the second functional, once it is predicted to gain under 4 meV more in the first or 8 meV in the second, and that gain is counted. One that runs out of steps may have up to 50 meV left. The size correction (after Kumagai and Oba) uses a static permittivity of 3.7 to 8.4 by axis.", "Only the nearest neighbours are listed, so longer bonds may be left out.", "The remaining notes are on the crystal's structure and ground state.", "The gap in r²SCAN+rVV10 is typically 20 to 30% too narrow, by our tests."], "caution": "Some of these results are doubtful; see the notes after them.", "structure": {"cell": {"a": 11.296, "b": 5.684, "c": 5.688, "beta": 120.38}, "sites": [["Si", "4g", 0, 0.2439, 0], ["Se", "4i", 0.3734, 0, 0.6543], ["S", "4i", 0.1137, 0, 0.9046]], "relaxed_in": "r²SCAN+rVV10", "starting_structure": "a calculated one from the Open Quantum Materials Database"}, "values": {"host_band_gap_eV": 3.14, "stable_charges": [0, -1], "further_charges_may_be_stable": true, "transition_levels": [{"charges": "0/-1", "above_valence_band_eV": 0.63, "below_conduction_band_eV": 2.51}]}, "ground_state": {"method": "r²SCAN+rVV10", "program": "our DFT code", "energy_above_hull_meV_per_atom": 15, "magnetic_order": "none"}, "notes_on_the_results": {"notes": ["VASP then ran HSE06 on three of the defect's structures and on the perfect cell, with the atoms held. Those are the states that were stable in r²SCAN or might become so, and the hybrid hasn't tested any other charge. The valence-band top is the perfect cell's highest level, moved by r²SCAN's step from its k-point to the true top, and the gap of 3.1 eV is HSE06's by our DFT code.", "As the Fermi level rises through the gap, the defect's charge goes from 0 to −1. (0/−1) lies 0.63 eV above the valence-band top and 2.51 eV below the conduction-band bottom. No positive state was found to be stable in the gap (but no starting structure put a second hole into the first one's distortion).", "Counting from the valence-band top, the study from r²SCAN+rVV10's energies, in the same gap, has (0/−1) at 1.04 eV. That study's energy at a charge of 0 isn't plain r²SCAN's, whose self-interaction tends to spread a carrier. The trapped hole's energy is taken from its orbital, as calculated in the same structure without that carrier.", "At a charge of −1, it has 2 S at 2.25 Å and 2 Se at 2.38 Å, where Si had 2 S at 2.14 Å and 2 Se at 2.28 Å. At a charge of 0, with one unpaired electron and 48% of the atoms' spin on three Se, it has 2 S at 2.25 Å and 2 Se at 2.39 Å, where Si had 2 S at 2.14 Å and 2 Se at 2.28 Å.", "With self-interaction taken out, the study in r²SCAN traps a hole 1.04 eV from the valence-band top, at a charge of 0. Methods can differ by half an eV or more on such a carrier, even on one structure.", "HSE06 often makes so wide a gap too narrow, by a few tenths of an eV or, in the widest, by over 2 eV, so levels may lie further from one edge or both than is given, and one just inside the true gap may be missed."]}, "run_times": {"this_property": ["Our DFT code, r²SCAN single point, 2 runs (6 atoms): 7 s (60 k-points) and 10 s (245 k-points) on 4 vCPUs (AMD EPYC).", "Our DFT code, r²SCAN single point with band energies, 4 runs (6 atoms): from 6 s (60 k-points, bands at 15 k-points) to 10 s (60 k-points, bands at 118 k-points) on 4 vCPUs (AMD EPYC), summing to 30 s.", "Our DFT code, HSE06 single point with band energies, 2 runs (6 atoms, 60 k-points): 33 s (bands at 3 k-points) and 37 s (bands at 1 k-point) on 16 vCPUs (AMD EPYC).", "Our DFT code, r²SCAN DFPT Γ-point phonons, permittivity and Born charges with their ground state (6 atoms, 120 k-points, further k-points of its own for the field's response): 21 s on 16 vCPUs (AMD EPYC).", "pydefect, finite-size charge corrections, 16 runs: 2 to 3 s each on 4 vCPUs, summing to 41 s.", "Its runs, timed or not, include those on the perfect crystal, and the semilocal search for the defect's structures."]}}